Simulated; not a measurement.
{"step": "MoF2* + H* → MoF* + HF*", "face": "tetragonal MoSi₂(110)", "about": "Part of a network of reactions for the thermal atomic layer deposition of MoSi2 on itself. The slab was cut from the crystal at rev-vdW-DF2's lattice (a = 3.215, c = 7.867 Å), and is 6.8 Å thick, with its lowest 50% of atoms held and Mo and Si outermost. In rev-vdW-DF2 its surface energy is 8% above that of the lowest face that was tried, (112), at chemical potentials midway between those of the film's equilibria with its two neighbouring solids. In rev-vdW-DF2's tests of this slab with Cl, CO and an adatom, a finer k-mesh than the energies' moved an energy of adsorption by up to 0.005 eV (0.2%), a wider cell (where the site was the same) by 0.007 eV (0.3%), and more held layers by 0.04 eV (2.1%), where the percentages are of those energies' mean size. The film is taken to be this form of the crystal, though it may grow in another, or be amorphous.", "method": "Plane-wave PAW DFT in our DFT code. rev-vdW-DF2 made the structures and vibrations, from starts that learned potentials proposed, and r²SCAN+rVV10, optB88-vdW and RPBE are single points on those structures. optB88-vdW is close kin to rev-vdW-DF2, so their agreement shows little, and RPBE has no dispersion, so it binds large fragments too weakly. A star marks what is adsorbed. Each fragment is alone in its cell on a clean face, where a film that grows is crowded and rough. Energies are electronic, with no zero-point energy unless they say so. The slab is Mo28Si56, with its lowest 42 atoms held, in a cell of 1.25 nm² by 22.5 Å, with a dipole correction. Its k-mesh is 2×2 shifted for structures and 3×3 for energies, which are extrapolated from a Gaussian smearing of 0.2 eV. Each energy had a search for lower electronic states. rev-vdW-DF2's also tested for a magnet, and the other methods have spin only where it found one. Wavenumbers are with the slab held still, so by the reduced mass the stretch of a bond to one of its atoms is too low, by up to about half where that atom is much the lighter. Reactants and products are each at their lowest found, and apart, from runs that aren't among those timed here. Atoms count as bonded within 1.22 times the sum of their covalent radii plus 0.1 Å, and hollows of different stacking aren't told apart.", "search": "The learned potential PET-MAD began 18 scans and 40 guesses with the bonds half made, and refined the lowest. Another learned potential climbed from 32 copies of the lowest tops. DFT tried 2 of the lowest paths, and a lower one may exist. Moves between sites and conformers are taken to be faster than the step. One calculator jumped between all these structures, which is the likely cause of any warning on its trajectory's energy.", "known_errors": ["Against 15 barriers of small molecules on Ru, Rh, Ir and NiAl, derived from measurements (three are those of functionals that match molecular beams, one of them RPBE), the mean absolute error was 0.41 eV (46% of the mean size) in rev-vdW-DF2, 0.50 (55%) in r²SCAN+rVV10, 0.35 (39%) in optB88-vdW and 0.16 (18%) in RPBE. On average rev-vdW-DF2 put the 7 from the gas 0.56 eV (77%) too low, the 5 splittings on the surface 0.29 eV (31%) too low and the 3 recombinations 0.28 eV (22%) too high. In rev-vdW-DF2, 29 differences between them of over 0.2 eV (0.87 on average) were 58% off, and 86% had the right sign. So rev-vdW-DF2 missed our pass mark (0.2 eV and 25%, with differences under 50% off and 85% right in sign). RPBE met it. Trends between faces are barely tested. No measured case had a halogen, a precursor or a large ligand, or was on Mo or a silicide.", "In all 26 whole reactions that were checked against tabulated enthalpies (of metal halides, carbonyls and RuO₄), all four methods put the way from the gaseous precursor to the film too far uphill, by a mean 1.6 to 1.9 eV a molecule (47% to 57% of the mean size). Their spread doesn't show this error, and how it's shared among the steps is unknown.", "A random 162 steps were searched again on PET-MAD alone, about three times as hard and from another seed. In rev-vdW-DF2 its top was over 0.1 eV lower (about 14% of a typical barrier) in 24, and that much higher in 11. Only 10 of the lower ones were converged saddles that lead to the products, and those were at most 0.5 eV lower.", "As a test of the program alone, VASP made r²SCAN+rVV10 single points on the same structures for 1099 steps of smaller fragments without spin. Its barriers differed from our DFT code's by a mean 0.004 eV (0.6% of their mean size), and by at most 0.03."], "outcome": "The top is a saddle that was converged on DFT's forces, with a negative curvature along its mode. DFT relaxations from its two sides gave the structures before and after it. Those could stop at 0.05 eV/Å, so either may be a shelf and no true minimum. It's the highest point of a path of several stages, not all of which DFT followed.", "top_above_the_reactants_eV": {"rev-vdW-DF2": 1.4, "r²SCAN+rVV10": 1.61, "optB88-vdW": 1.45, "RPBE": 0.96, "range": "0.65 eV, 48% of their mean size (0.21 eV without RPBE)"}, "reaction_energy_eV": {"rev-vdW-DF2": 1.23, "r²SCAN+rVV10": 1.43, "optB88-vdW": 1.29, "RPBE": 0.88, "range": "0.55 eV, 46% of their mean size (0.20 eV without RPBE)", "signs": "agree"}, "rates": {"about": "By transition-state theory, at kT/h over the highest in free energy of the top and the two sides, with no tunnelling, diffusion or count of equivalent paths. Where two fragments meet, a constant is per site, and is to be multiplied by both coverages. The adsorbate's atoms vibrate harmonically on a rigid slab, with imaginary modes and those under 50 cm⁻¹ raised to that, which understates the entropy of what is loosely bound.", "°C": [200, 300, 400], "forward": {"rev-vdW-DF2_zero_point_change_to_the_top_eV": 0.08, "rev-vdW-DF2_prefactor_over_the_top_at_300_°C_per_s": "3.4e+13", "log10_rate_constant_per_s": {"rev-vdW-DF2": [-2.3, 0.5, 2.5], "r²SCAN+rVV10": [-4.5, -1.3, 0.9], "optB88-vdW": [-2.8, 0.1, 2.1], "RPBE": [2.4, 4.4, 5.8], "range": [6.9, 5.7, 4.9], "range_without_RPBE": [2.2, 1.8, 1.6]}}, "backward": {"rev-vdW-DF2_zero_point_change_to_the_top_eV": -0.01, "rev-vdW-DF2_prefactor_over_the_top_at_300_°C_per_s": "5.0e+12", "log10_rate_constant_per_s": {"rev-vdW-DF2": [11.0, 11.3, 11.5], "r²SCAN+rVV10": [10.9, 11.2, 11.5], "optB88-vdW": [11.0, 11.3, 11.6], "RPBE": [11.9, 12.1, 12.2], "range": [1.0, 0.9, 0.7], "range_without_RPBE": [0.1, 0.1, 0.1]}}}, "in_rev-vdW-DF2": {"apart": {"MoF2*": "Mo to 2 Mo and 2 Si; F to 1 Mo (×2)", "H*": "H to 1 Mo", "MoF*": "Mo to 2 Mo and 2 Si", "HF*": "F to 1 Mo"}, "along_the_path": {"before": {"eV_against_the_top_on_the_structures_mesh": -0.07, "parting_Mo1–F2_Å": 2.38, "forming_F2–H4_Å": 0.96, "bonded": "Mo to 1 Mo and 3 Si"}, "top": {"eV_against_the_top_on_the_structures_mesh": 0.0, "parting_Mo1–F2_Å": 3.05, "forming_F2–H4_Å": 0.95, "bonded": "Mo to 1 Mo and 3 Si"}, "after": {"eV_against_the_top_on_the_structures_mesh": -0.02, "parting_Mo1–F2_Å": 3.78, "forming_F2–H4_Å": 0.95, "bonded": "Mo to 2 Mo and 2 Si"}}, "at_the_top": {"bonds_to_the_slab_Å": {"Mo1–Si(s)": [2.35, 2.51, 3.18], "Mo1–Mo(s)": [2.42]}, "own_bonds_Å": {"Mo1–F3": 1.9, "F2–H4": 0.95}, "bader_charge_e": -0.08, "bader_charges_e": {"Mo1": 0.65, "F2": -0.73, "F3": -0.64, "H4": 0.64}, "work_function_eV": {"clean": 4.45, "with_it": 5.24}, "d_band_centre_of_the_bonded_atoms_when_clean_eV": -0.11, "largest_move_of_a_slab_atom_Å": 0.29, "wavenumbers_cm-1": "37i 43 65 96 102 156 187 224 341 347 614 3493", "structure_Å": "Mo1 0.00 0.00 1.76; F2 0.45 2.69 3.14; F3 -0.88 -0.06 3.44; H4 -0.19 2.69 2.43; Si(s) -0.08 -1.43 -0.10; Si(s) -2.60 -0.66 0.06; Si(s) 1.78 0.90 0.24; Mo(s) -0.91 1.31 -0.06"}}, "run_times": ["a search for a fragment's poses with the learned potential PET-MAD (87 atoms): 484 s on 16 vCPUs (AMD EPYC).", "a search for a step's saddles with the learned potential PET-MAD (88 atoms): 2,120 s on 16 vCPUs (Intel Xeon).", "rev-vdW-DF2 search for a saddle and its ends in our DFT code, with the learned potential PET-MAD choosing the steps, 2 runs (88 atoms): 688 to 1,689 s each on 16 vCPUs (AMD EPYC, Intel Xeon).", "rev-vdW-DF2 relaxation of a slab in our DFT code (84 atoms): 23 s on 16 vCPUs (AMD EPYC).", "rev-vdW-DF2 single point on a slab in our DFT code, with a search for lower electronic states, 3 runs (84 to 88 atoms): 35 to 731 s each on 16 vCPUs (AMD EPYC, Intel Xeon).", "r²SCAN+rVV10 single point on a slab in our DFT code, with a search for lower electronic states, 2 runs (84 to 88 atoms): 115 to 251 s each on 16 vCPUs (AMD EPYC, Intel Xeon).", "optB88-vdW single point on a slab in our DFT code, with a search for lower electronic states, 2 runs (84 to 88 atoms): 27 to 63 s each on 16 vCPUs (AMD EPYC, Intel Xeon).", "RPBE single point on a slab in our DFT code, with a search for lower electronic states, 2 runs (84 to 88 atoms): 50 to 101 s each on 16 vCPUs (Intel Xeon).", "searches for saddles and their ends with a learned potential, and not DFT (88 atoms): 13 s on one shared H100.", "rev-vdW-DF2 force constants of an adsorbate by finite differences in our DFT code (88 atoms): 403 s on 16 vCPUs (AMD EPYC)."]}